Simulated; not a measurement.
{"formula": "TiNb3Ir4", "space_group": "P4/mmm", "property": "electric field gradients and quadrupole couplings", "method": {"name": "r²SCAN", "program": "dft", "known_error": "These runs use's own PAW data, which differ from the ground state's."}, "notes": ["The gradients are for atoms at rest. Vzz is the tensor's principal value of largest size. A coupling is the size of eQVzz/h, for the isotope's tabulated quadrupole moment Q (Stone, IAEA, INDC(NDS)-0833, 2021). A site's number counts its element's sites in the structure's order.", "Spin–orbit coupling is left out, which can move the gradients at and beside Ir. In our tests it moved some heavy elements' by next to nothing, and Bi's in Bi₂Se₃ by over half."], "caution": "Some of these results are doubtful; see the notes after them.", "values": {"sites": {"Ti": {"Vzz_1e21_V_per_m2": 0.68, "asymmetry": 0.0, "isotope": "49Ti", "quadrupole_coupling_size_MHz": 4.05, "highest_NQR_line_MHz": 0.867}, "Nb1": {"Vzz_1e21_V_per_m2": 0.19, "asymmetry": 0.0, "isotope": "93Nb", "quadrupole_coupling_size_MHz": 1.45, "highest_NQR_line_MHz": 0.242}, "Nb2": {"Vzz_1e21_V_per_m2": -1.03, "asymmetry": 0.0, "isotope": "93Nb", "quadrupole_coupling_size_MHz": 7.95, "highest_NQR_line_MHz": 1.32}, "Ir1": {"Vzz_1e21_V_per_m2": 6.71, "asymmetry": 0.0, "Vzz_axis": "along c", "isotope": "191Ir", "quadrupole_coupling_size_MHz": 132, "highest_NQR_line_MHz": 66.1}, "Ir2": {"Vzz_1e21_V_per_m2": 3.46, "asymmetry": 0.0, "Vzz_axis": "along c", "isotope": "191Ir", "quadrupole_coupling_size_MHz": 68.3, "highest_NQR_line_MHz": 34.2}}}, "structure": {"cell": {"a": 2.889, "c": 14.958}, "sites": [["Ti", "1a", 0, 0, 0], ["Nb", "1b", 0, 0, 0.5], ["Nb", "2g", 0, 0, 0.2437], ["Ir", "2h", 0.5, 0.5, 0.1104], ["Ir", "2h", 0.5, 0.5, 0.3723]], "relaxed_in": "r²SCAN", "starting_structure": "a calculated one from the Alexandria database"}, "ground_state": {"method": "r²SCAN", "program": "dft", "energy_above_hull_meV_per_atom": 5, "magnetic_order": "none"}, "notes_on_the_results": {"notes": ["At Ir2, a coarser mesh of k-points changes the gradient by 13%.", "By Löwdin's projections in the DFT code, Ir1's d orbitals hold 7.95 electrons, and dxy + dx²−y² − (dxz + dyz)/2 − dz² is −0.05, with z along the axis of Vzz; Ir2's d orbitals hold 7.91 electrons, and dxy + dx²−y² − (dxz + dyz)/2 − dz² is −0.01, with z along the axis of Vzz. These counts move charge from anions to cations, so they compare only between sites with like neighbours, and to about 0.03 electron. A positive imbalance makes Vzz more positive, but uneven p orbitals, which aren't counted, often outweigh it.", "The gradient at Ir1 and Ir2 is less sure than the known error says.", "At Ti, Nb1 and Nb2, a coarser mesh of k-points may change the gradient by up to a quarter, or by 0.04 × 10²¹ V/m² where it is small."]}, "run_times": {"this_property": ["r²SCAN single point with electric field gradients (8 atoms, 3,136 k-points): 70 s on 4 vCPUs (Intel Xeon).", "r²SCAN single point with electric field gradients on a coarser k-mesh as a check (8 atoms, 1,452 k-points): 65 s on 4 vCPUs (Intel Xeon).", "r²SCAN single point (8 atoms, 676 k-points): 19 s on 4 vCPUs (AMD EPYC).", "Together these used 10 vCPU-minutes."]}}